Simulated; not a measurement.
{"formula": "Ba4Rh2Ag5", "space_group": "P2/m", "property": "plasma frequency and Fermi velocity", "method": {"name": "r²SCAN", "program": "The DFT code and BoltzTraP2 26.3.1", "known_error": "In our tests on 28 metals, its plasma frequencies missed the measured ones by 13% in the median and were mostly too high, most of all in the magnets Fe and FeSn, at 1.7 and 2.6 times the measured."}, "notes": ["BoltzTraP2 interpolated the bands from 3794 irreducible k-points. The sums over the Fermi surface are at 300 K, without spin–orbit coupling. The plasma frequency is Drude's, unscreened. All electrons are taken to have one mean free path λ, which isn't calculated. Correlations that make electrons heavier are left out."], "values": {"plasma_frequency_eV": 2.93, "rms_fermi_velocity_1e5_m_per_s": 4.09, "resistivity_times_mean_free_path_1e-16_ohm_m2": 24.8, "lowest_plasma_frequency_eV": 2.3, "highest_plasma_frequency_eV": 3.42, "resistivity_times_mean_free_path_along_best_axis_1e-16_ohm_m2": 18.4, "resistivity_times_mean_free_path_along_worst_axis_1e-16_ohm_m2": 42.7}, "structure": {"cell": {"a": 7.488, "b": 4.713, "c": 8.707, "beta": 92.81}, "sites": [["Ba", "2m", 0.2659, 0, 0.5996], ["Ba", "2m", 0.2795, 0, 0.143], ["Rh", "2n", 0.4215, 0.5, 0.3676], ["Ag", "1b", 0, 0.5, 0], ["Ag", "2n", 0.0505, 0.5, 0.3365], ["Ag", "2n", 0.3517, 0.5, 0.872]], "relaxed_in": "r²SCAN", "starting_structure": "a calculated one from the Alexandria database"}, "ground_state": {"method": "r²SCAN", "program": "dft", "energy_above_hull_meV_per_atom": 96, "magnetic_order": "none"}, "notes_on_the_results": {"notes": ["The plasma frequency is 3.42 eV at 18° from [10−1], 2.96 at 22° from the normal to the bc plane and 2.30 along b, with a root mean square of 2.93. On their own k-mesh, these sums have 0.55 states per eV and atom at the Fermi level.", "The resistivity times λ is 18.4 × 10⁻¹⁶ Ω m² at 16° from c, 23.1 at 16° from the normal to the bc plane and 42.7 along b, with a harmonic mean of 24.8."]}, "run_times": {"this_property": ["r²SCAN single point with band energies, 13 runs (11 atoms, 144 k-points): from 13 s (bands at 77 k-points) to 73 s (bands at 949 k-points) on 16 vCPUs, summing to 8.6 min.", "BoltzTraP2, band interpolation and Boltzmann transport, 4 runs (11 atoms): from 2 s (6 bands, 77 irreducible k-points) to 7 s (8 bands, 1,368 irreducible k-points) on 4 vCPUs (AMD EPYC), summing to 14 s.", "BoltzTraP2, band interpolation and Boltzmann transport (11 atoms, 8 bands, 3,794 irreducible k-points): 26 s on 32 vCPUs (AMD EPYC).", "Together these used 2.5 vCPU-hours."]}}